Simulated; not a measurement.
{"formula": "Bi4CoFe3O12", "space_group": "P1", "property": "effective masses", "method": {"name": "r²SCAN+U without spin–orbit coupling or phonons, as the bare bands' conductivity masses, averaged over each edge's carriers at 300 K", "program": "The DFT code and BoltzTraP2 26.3.1"}, "notes": ["A carrier's mass is the harmonic mean over directions.", "The distance to the next band is the least at one k-point, among the states within 0.1 eV of the edge.", "A density-of-states mass is that of one band with both spins which would hold as many carriers.", "Spin–orbit coupling on its heavy atoms can change the masses markedly.", "The moments are held in their order, which a real crystal may have lost at 300 K. Another order, even of nearly the same energy, can halve or double a heavy mass.", "Values are capped at 50 mₑ. A heavier mass is only rough, and the interpolation's noise can make it far too light.", "The calculated cell is nearly 2 copies of a smaller one. That folds the bands, so the next band can be the same one, brought from another wavevector.", "These masses can depend strongly on the U, and with the same U two codes differed by a quarter in one of our tests. Real carriers in such a crystal may hop as small polarons, which are left out.", "The remaining notes are on the crystal's structure and ground state.", "In our tests on oxides, the gap in r²SCAN with a U missed measured ones by 0.5 eV on average, and was about as often too wide as too narrow.", "r²SCAN+U can choose the wrong magnetic order, or give one to a crystal that really has none."], "caution": "Some of these results are doubtful; see the notes after them.", "structure": {"cell": {"a": 5.619, "b": 5.575, "c": 9.668, "alpha": 89.57, "beta": 72.93, "gamma": 60.64}, "sites": [["Bi", "1a", 0, 0, 0], ["Bi", "1a", -0.0147, 0.5096, 0.5091], ["Bi", "1a", 0.4948, 0.2516, 0.7533], ["Bi", "1a", 0.4932, 0.7511, 0.2515], ["Co", "1a", 0.1567, 0.9204, 0.6416], ["Fe", "1a", 0.1558, 0.421, 0.1454], ["Fe", "1a", 0.661, 0.6697, 0.8926], ["Fe", "1a", 0.6531, 0.1712, 0.3932], ["O", "1a", 0.3515, 0.5596, 0.9935], ["O", "1a", 0.3609, 0.8838, 0.7857], ["O", "1a", 0.3432, 0.0462, 0.4931], ["O", "1a", 0.3559, 0.0297, 0.0545], ["O", "1a", 0.3491, 0.5162, 0.5606], ["O", "1a", 0.347, 0.3896, 0.2908], ["O", "1a", 0.8562, 0.341, 0.7414], ["O", "1a", 0.8529, 0.5099, 0.0371], ["O", "1a", 0.8468, 0.8443, 0.2417], ["O", "1a", 0.8471, 0.3713, 0.3065], ["O", "1a", 0.8459, 1, 0.5373], ["O", "1a", 0.8638, 0.8662, 0.803]], "relaxed_in": "r²SCAN+U (U = 2.3 eV on Co and 2.5 eV on Fe)", "starting_structure": "a calculated one from the Alexandria database"}, "values": {"electron_mass_mₑ": 13, "electron_masses_by_direction_mₑ": {"at 7° from [110]": 5.7, "at 7° from [1−10]": 20, "at 2° from the normal to the ab plane": "over 50"}, "electron_density_of_states_mass_mₑ": 6.1, "effective_density_of_conduction_states_at_300_K_per_cm3": 3.7e+20, "distance_to_the_next_conduction_band_of_its_spin_eV": 0.04, "distance_to_the_conduction_bottom_of_the_other_spin_eV": 0.93, "hole_mass_mₑ": 2.9, "hole_masses_by_direction_mₑ": {"at 10° from [1−11]": 1.9, "at 19° from b": 3.0, "at 14° from the normal to the bc plane": 6.1}, "hole_density_of_states_mass_mₑ": 4.5, "effective_density_of_valence_states_at_300_K_per_cm3": 2.4e+20, "distance_to_the_next_valence_band_of_its_spin_eV": 0.06, "distance_to_the_valence_top_of_the_other_spin_eV": 0.07}, "ground_state": {"method": "r²SCAN+U", "program": "dft", "energy_above_hull_meV_per_atom": 26, "magnetic_order": "ferrimagnetic", "kind_of_order_is_decided_in_this_method": false}, "notes_on_the_results": {"notes": ["Electrons: 5.74 mₑ at 7° from [110], 20.0 at 7° from [1−10] and 110 at 2° from the normal to the ab plane, with a harmonic mean of 12.9. Their density-of-states mass, that of one band with both spins which would hold as many carriers as all their valleys do, is 6.06 mₑ. At the edge's own wavevector, the next band of its spin lies 0.30 eV higher. Among the states within 0.1 eV of the edge, that vertical distance falls to about 0.04 eV. The other spin's edge lies about 0.93 eV higher.", "The gap of these bands, 1.57 eV, is well under HSE06's, 2.63, but HSE06 can overstate the gaps of such compounds, so either may be the nearer."], "on_the_method": {"known_error": "We have no test on magnets or on bands as narrow as its electrons', whose masses depend strongly on the functional and the U, and whose real carriers often hop as small polarons."}}, "run_times": {"this_property": ["r²SCAN+U single point with band energies, 6 runs (20 atoms, 168 k-points, spin-polarised): from 45 s (bands at 1 k-point) to 2.2 min (bands at 320 k-points) on 16 vCPUs (AMD EPYC), summing to 9.8 min.", "BoltzTraP2, band interpolation and Boltzmann transport (20 atoms, 11 bands, 651 irreducible k-points): 13 s on 4 vCPUs (Intel Xeon).", "Together these used 2.6 vCPU-hours."]}}